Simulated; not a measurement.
{"material": "amorphous Si₄₂Al₃₅Y₂₃ oxynitride with 11% N", "family": "silicate, aluminate and oxynitride glasses", "design": {"Al": 35, "Mg": 0, "Sr": 0, "La": 0, "Y": 23, "Sc": 0, "Ta": 0, "Ti": 0, "nitrogen": 11}, "nominal_atomic_percent": {"Si": 16.02, "Al": 13.35, "Y": 8.78, "O": 55.04, "N": 6.8}, "method": "A learned potential (a NEP fitted to r²SCAN) cooled 16 melts of about 401 atoms from 3699 K at 7 K/ps in LAMMPS. Anions were kept from pairing in the melts, and any percentage of N in the name is of the anions. The densities and neighbours are the potential's, at 300 K, over the 16 that stayed amorphous. The mean coordination counts the anions around a cation, which lie within 2.4 Å of Al, 2.1 Å of Si and 3 Å of Y, or 0.1 Å more for nitrogen. The neighbours are counted in the same way. The rest are means over small cells, which the potential quenched faster. r²SCAN in the DFT code relaxed the atoms without spin, in a cell whose volume the potential had set, and HSE06 was run on the result. A gap lies between a cell's highest filled and lowest empty levels at Γ, so tail and defect states count. The formation energy is from the elements' crystals and O₂ and N₂ molecules, with no correction. The quench is many orders of magnitude faster than any real melt's, and the glass has no hydrogen or pores, so a deposited film may be denser or lighter. This composition may crystallise, unmix or lose nitrogen when it is really melted.", "check_against_measurements": {"summary": "This method's density was compared with 56 measurements on bulk silicate, aluminate and oxynitride glasses, of which 23 were new after the potential's last refit. It was 4% low on average and 11% low at worst, in the only glass with Ta, and a change between two glasses was off by 3.7% (root mean square). Only one glass had Ti, and every one with nitrogen also had Mg, Sr, Sc, Y or La. The number density is the same quantity over the known mean mass, so it has the same errors. No deposited film was compared, and nor was any gap, formation energy or coordination number.", "properties": {"density": {"bar": "met", "least_change_taken_as_resolved": "8%"}, "number density": {"bar": "met", "least_change_taken_as_resolved": "8%"}}}, "density_g_per_cm3": {"mean": 3.291, "standard_error": 0.009}, "atoms_per_nm3": {"mean": 77.231, "standard_error": 0.217}, "mean_coordination": {"mean": 4.686, "standard_error": 0.009}, "formation_energy_ev_per_atom": {"mean": -2.975, "standard_error": 0.016}, "r2scan_gap_ev": {"mean": 3.881, "standard_error": 0.165}, "hse06_gap_ev": {"mean": 4.828, "standard_error": 0.174}, "each_glass_density_g_per_cm3": [3.298, 3.287, 3.3, 3.218, 3.317, 3.304, 3.345, 3.277, 3.258, 3.358, 3.273, 3.267, 3.318, 3.24, 3.285, 3.318], "neighbours": {"Al": {"O": {"number": 3.831, "distance_angstrom": 1.806}, "N": {"number": 0.419, "distance_angstrom": 1.88}}, "Si": {"O": {"number": 3.201, "distance_angstrom": 1.642}, "N": {"number": 0.806, "distance_angstrom": 1.714}}, "Y": {"O": {"number": 6.121, "distance_angstrom": 2.384}, "N": {"number": 0.469, "distance_angstrom": 2.498}}}, "small_cells": {"asked": 6, "relaxed": 6, "with_hse06": 6, "whose_relaxation_ended_early": 0, "with_crystalline_order": 0}, "run_times": ["a learned potential's quench at 7 K/ps in LAMMPS, 4 melts to a run, 4 runs (401 atoms): 2,898 to 6,340 s each on 4 vCPUs (AMD EPYC).", "a learned potential's quench of 6 small cells in LAMMPS (81 atoms): 356 s on 4 vCPUs (AMD EPYC).", "r²SCAN relaxation, 6 runs (79 to 81 atoms): 26 to 71 s each on 16 vCPUs (Intel Xeon).", "r²SCAN single point, 6 runs (79 to 81 atoms): 6 to 17 s each on 16 vCPUs (Intel Xeon).", "HSE06 single point, 6 runs (79 to 81 atoms): 16 to 30 s each on 16 vCPUs (Intel Xeon)."]}